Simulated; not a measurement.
{"stack_from_the_bottom_up": "Rh(111) | one sheet of 2H-MoS2 | Rh(111)", "subject": "The electrical resistance and the adhesion of a thin crystalline layer between two conductors, as at the floor of a via in a chip's wiring.", "series": ["Conductors on both sides of one sheet of 2H-MoS2 (what changes is the conductor, and with it the match of the lattices)", "Liners between two crystals of Rh(111) (what changes is the liner, which is one sheet, a film of about 1 nm, or a few such films)"], "method": {"structure": "Plane-wave PAW r²SCAN+rVV10 in our DFT code, at 0 K, with a smooth cutoff centred on 450 eV and no spin–orbit coupling. The slab has 49 atoms and 26 Å², with vacuum beyond it and a dipole correction. Its crystals share one plane lattice, at which each bulk was relaxed along the normal. Each lead's outer planes keep that bulk's spacing, and the upper ones move as one block. The rest was relaxed with 28 k-points in the plane and 0.2 eV of Gaussian smearing, without spin.", "search": "The learned potentials PET-MAD-XS and PET-MAD proposed forms, in 360 relaxations and short anneals. Those varied each crystal's translation and twin, and the number of each lead's atoms at its face (by whole formula units), which come from or go to its bulk. 2 of 2 independent searches ended within 0.01 J/m² of PET-MAD's lowest. r²SCAN+rVV10 relaxed 6 forms, and the lowest that kept both leads' crystals whole is given. The faces, their terminations and orientation, and the repeat were chosen, and not searched. The interfaces were kept sharp, so mixing and reaction weren't tried.", "resistance": "Landauer transmission at zero bias between two semi-infinite perfect crystals, from plane-wave PAW DFT in our DFT code, in r²SCAN, PBEsol and LAK (the meta-GGA of Lebeda, Aschebrock and Kümmel), all on one structure. The junction's potential comes from a slab of 89 atoms, with about 15 Å or more of each crystal, k-points that span 38 Å or more, a Gaussian smearing of 0.1 eV and no search for lower electronic states. Each crystal's potential comes from a bulk run of its own. The plane waves fade out smoothly around 450 eV in r²SCAN, 360 eV in PBEsol and 570 eV in LAK. The conductance per area, G, is averaged over the electrons' energies at 300 K, with the atoms at rest, and is summed over 202 inequivalent k-points in r²SCAN, on a fixed mesh of 20×20. With G₁ and G₂ the perfect crystals' ballistic conductances, the specific resistance is 1/G − (1/G₁ + 1/G₂)/2, a formula that takes the arriving electrons' directions to be randomised. 1 fΩ m² is 10⁻¹⁵ Ω m².", "adhesion": "The work of adhesion parts two materials. A bare lead is left with a perfect, pure face, for which any atoms come from or go to its bulk, and a film stays on its other side. The stack has the same layers from both ends, so only its upper side was parted. Each half keeps the stack's plane lattice, and was shaken and relaxed by r²SCAN+rVV10, with no search for reconstructions. The energies are single points with 66 k-points and 0.15 eV of smearing, extrapolated to none, each with a search for lower electronic states, which tries other magnetic orders in r²SCAN+rVV10 only. rev-vdW-DF2 and vdW-DF-cx use r²SCAN+rVV10's structures, scaled evenly to their own mean volume of the two leads."}, "checks_and_errors": {"resistance": "This method missed its lab check. On sharp joins of 27 pairs of elemental metals, the main method differed from the resistances measured in cold, mostly sputtered multilayers by a factor of 1.8 on average, with 16 too high, and several off by over threefold. A magnet counted by a quarter of the sum of its two spins' resistances. Without the 4 pairs that mix most in those samples the mean factor was 1.6. Where two pairs' measurements differ by over 75%, it ordered them rightly 83% of the time. Through a layer of h-BN it was many orders of magnitude under the one measurement, whose transferred sheet may not have been in clean contact. We found no usable measurement for a conducting liner, a residue or a compound's join. As a second code, SIESTA with TBtrans repeated 88 of our smaller junctions in PBEsol, on the same structures and by the same formula. Of those, 53 had a liner or residue, and 81 were drawn at random. It gave no result on 2 more. It hadn't finished 2 more. Our DFT code's whole resistance differed from SIESTA's by a median 1.9%, and by at most 17%.", "adhesion": "Works of adhesion missed our lab check, on 12 similar pairs, nearly all with Cu. Clean cells at 0 K differed from the measurements, most of which were made hot, by 99% of their size on average (10 too high).", "our_tests_of_these_stacks": "In 12 stacks, longer leads with refined k-points moved the resistance by under 4%, but by 9% through graphene. In eight, denser k-points moved the work by under 1%. Relaxing 4 Å more of each lead moved the work by up to 3%, and the resistance by up to 4% in six joins and by 5, 9 and 21% through three crystalline films. In 11 such stacks drawn at random, a search of twice the effort from another seed found a form over 0.01 J/m² lower once, by 0.08 J/m². The match matters more: Mo(001) | TiN(001) | Mo(001) had about three times the resistance and twice the adhesion with Mo[100] along TiN[110], atom for atom, as with their cube axes aligned, at 8:9 cells.", "limits": "The film has no vacancies or grain boundaries, and its atoms are at rest, so it lacks a real film's own resistivity, and its resistance needn't rise with its thickness. A real liner is often amorphous, off its formula or oxidised. A small repeat has no widely spaced misfit dislocations, and fixes the crystals' orientation and strain."}, "layers_in_r²SCAN+rVV10": {"lower Rh": {"crystal": "fcc", "surface_cells": 4, "principal_strains_in_the_plane_percent": [1.3, 1.3], "strain_along_the_normal_percent": -0.7}, "2H-MoS2": {"crystal": "2H", "surface_cells": 3, "principal_strains_in_the_plane_percent": [-1.3, -1.3], "height_from_its_lowest_atom_to_its_highest_A": 3.18, "mean_and_largest_distance_of_an_atom_from_its_crystal's_site_A": [0.07, 0.09], "least_angle_between_its_closest_rows_and_those_of_the_crystal_below_deg": 30}, "upper Rh": {"crystal": "fcc", "surface_cells": 4, "principal_strains_in_the_plane_percent": [1.3, 1.3], "strain_along_the_normal_percent": -0.7, "least_angle_between_its_closest_rows_and_those_of_the_crystal_below_deg": 30, "orientation": "the lower lead's, turned by 180° about the normal"}, "atoms_added_to_the_lower_and_the_upper_lead's_perfect_face": [0, 0]}, "resistance": {"by_method": {"r²SCAN": {"specific_resistance_fOhm_m2": 1.82, "conductance_per_fOhm_m2": 0.4395, "perfect_crystal's_ballistic_conductance_per_fOhm_m2": 2.2, "percent_of_channels_reflected": 80.1, "change_in_the_resistance_on_every_other_k_point_percent": 5.4}, "PBEsol": {"specific_resistance_fOhm_m2": 1.76, "conductance_per_fOhm_m2": 0.4503, "perfect_crystal's_ballistic_conductance_per_fOhm_m2": 2.19, "percent_of_channels_reflected": 79.4, "change_in_the_resistance_on_every_other_k_point_percent": 3.9}, "LAK": {"specific_resistance_fOhm_m2": 1.82, "conductance_per_fOhm_m2": 0.4411, "perfect_crystal's_ballistic_conductance_per_fOhm_m2": 2.22, "percent_of_channels_reflected": 80.2, "change_in_the_resistance_on_every_other_k_point_percent": 3.6}}, "range_across_methods_as_percent_of_their_mean": 3.2, "what_it_adds_to_a_via_of_10_by_10_nm_in_r²SCAN_ohm": 18.2}, "adhesion": {"2H-MoS2 | upper Rh": {"work_of_adhesion_J_m2": {"r²SCAN+rVV10": 1.72, "rev-vdW-DF2": 1.49, "vdW-DF-cx": 1.72}, "work_functions_of_the_parted_faces_in_r²SCAN+rVV10_eV": {"lower half": 4.92, "upper half": 5.2}}}, "with_copper_for_comparison": {"Cu(111) | one sheet of 2H-MoS2 | Cu(111)": {"specific_resistance_fOhm_m2": {"r²SCAN": 2.29, "PBEsol": 2.54, "LAK": 2.0}, "work_of_adhesion_J_m2": {"r²SCAN+rVV10": 1.05, "rev-vdW-DF2": 0.84, "vdW-DF-cx": 1.01}}}, "bonds_and_charges_in_r²SCAN+rVV10": {"lower Rh | 2H-MoS2": {"spacing_of_the_two_first_layers_A": 2.21, "their_ranges_of_heights_A": [0.07, 0.0], "pairs_of_the_two_materials": {"Rh-S": {"shortest_A": 2.32, "within_2.96_A": {"per_nm2": 23.5, "mean_A": 2.63}}, "Rh-Mo": {"shortest_A": 3.79}}, "atoms_at_the_interface": {"lower Rh": {"Rh": {"atoms": 4, "mean_bader_charge_e": 0.05, "mean_hirshfeld_moment_muB": 0.01}}, "2H-MoS2": {"S": {"atoms": 3, "mean_bader_charge_e": -0.69, "mean_hirshfeld_moment_muB": 0.0}}}}, "2H-MoS2 | upper Rh": {"spacing_of_the_two_first_layers_A": 2.21, "their_ranges_of_heights_A": [0.0, 0.06], "pairs_of_the_two_materials": {"S-Rh": {"shortest_A": 2.32, "within_2.96_A": {"per_nm2": 23.5, "mean_A": 2.63}}, "Mo-Rh": {"shortest_A": 3.79}}, "atoms_at_the_interface": {"2H-MoS2": {"S": {"atoms": 3, "mean_bader_charge_e": -0.69, "mean_hirshfeld_moment_muB": 0.0}}, "upper Rh": {"Rh": {"atoms": 4, "mean_bader_charge_e": 0.05, "mean_hirshfeld_moment_muB": 0.01}}}}, "the leads' deeper relaxed planes": {"lower Rh": {"Rh": {"atoms": 8, "mean_bader_charge_e": 0.01, "mean_hirshfeld_moment_muB": -0.05}}, "upper Rh": {"Rh": {"atoms": 8, "mean_bader_charge_e": 0.01, "mean_hirshfeld_moment_muB": -0.05}}}, "net_bader_charge_e_per_nm2": {"lower Rh": 1.0, "2H-MoS2": -2.0, "upper Rh": 1.0}}, "notes": ["r²SCAN+rVV10 found moments of up to 0.5 μB in the stack, 0.5 μB in the lower half and 0.5 μB in the upper half, counting the slab's far faces. The other methods' single points lost them, so those moments may be an artefact of r²SCAN+rVV10."], "structure": {"about": "The relaxed slab. Its first 8 atoms and its next 8 are perfect crystal, which the lower and the upper lead continue.", "cell_A": [[5.4268, 0.0, 0.0], [-2.7134, 4.6998, 0.0], [0.0, 0.0, 38.0]], "atoms_A": [["Rh", 0.0, 3.133, 8.672], ["Rh", 1.357, 0.783, 8.672], ["Rh", 2.713, 3.133, 8.672], ["Rh", 4.07, 0.783, 8.672], ["Rh", -1.357, 3.916, 6.5], ["Rh", 0.0, 1.567, 6.5], ["Rh", 1.357, 3.916, 6.5], ["Rh", 2.713, 1.567, 6.5], ["Rh", -1.355, 3.924, 29.257], ["Rh", 0.002, 1.574, 29.257], ["Rh", 1.359, 3.924, 29.257], ["Rh", 2.715, 1.574, 29.257], ["Rh", 0.002, 0.008, 31.429], ["Rh", -1.355, 2.358, 31.429], ["Rh", 2.715, 0.008, 31.429], ["Rh", 1.359, 2.358, 31.429], ["Rh", 4.072, 0.786, 15.117], ["Rh", 2.739, 3.08, 15.181], ["Rh", 1.296, 0.787, 15.181], ["Rh", 0.034, 3.185, 15.182], ["Rh", 2.704, 1.543, 13.004], ["Rh", 1.387, 3.923, 13.004], ["Rh", -0.015, 1.593, 13.004], ["Rh", -1.355, 3.919, 12.982], ["Rh", 1.358, 2.352, 10.846], ["Rh", 2.715, 0.003, 10.818], ["Rh", -1.354, 2.349, 10.819], ["Rh", -0.001, 0.001, 10.819], ["S", 0.395, 3.859, 17.375], ["S", 0.533, 0.769, 17.375], ["S", 3.14, 2.433, 17.375], ["Mo", -1.358, 3.92, 19.021], ["Mo", 4.069, 0.787, 18.906], ["Mo", 1.355, 2.353, 18.965], ["S", 0.533, 3.935, 20.555], ["S", 0.399, 0.85, 20.555], ["S", 3.136, 2.276, 20.553], ["Rh", 2.751, 1.626, 22.747], ["Rh", 1.298, 3.928, 22.749], ["Rh", 0.026, 1.52, 22.749], ["Rh", -1.353, 3.928, 22.812], ["Rh", 1.36, 2.36, 24.943], ["Rh", 2.7, 0.033, 24.927], ["Rh", -1.326, 2.366, 24.927], ["Rh", 2.707, 4.685, 24.926], ["Rh", 0.001, 3.142, 27.111], ["Rh", 1.361, 0.79, 27.11], ["Rh", 2.717, 3.144, 27.11], ["Rh", 4.074, 0.793, 27.084]]}, "run_times": ["r²SCAN+rVV10 relaxation of a bulk crystal, in our DFT code (1 atoms): 7 s on 16 vCPUs (AMD EPYC).", "r²SCAN+rVV10 relaxation of a bulk crystal, in our DFT code (6 atoms): 19 s on 8 vCPUs (AMD EPYC).", "r²SCAN+rVV10 relaxation of the bulk crystals on their common plane lattice, in our DFT code (6 atoms): 20 s on 16 vCPUs (AMD EPYC).", "search for the stack's forms with the learned potentials PET-MAD-XS and PET-MAD, 2 runs (49 atoms): 202 to 229 s each on 16 vCPUs (AMD EPYC).", "r²SCAN+rVV10 relaxation of the stack, in our DFT code, 6 runs (49 atoms): 193 to 347 s each on 16 vCPUs (AMD EPYC, Intel Xeon).", "r²SCAN+rVV10 single point, in our DFT code (49 atoms): 61 s on one H200.", "r²SCAN+rVV10 relaxation of one of the parted halves, in our DFT code, 3 runs (20 to 29 atoms): 26 to 84 s each on 16 vCPUs (AMD EPYC).", "r²SCAN+rVV10 single point, in our DFT code, 3 runs (20 to 29 atoms): 199 to 406 s each on 16 vCPUs (AMD EPYC).", "rev-vdW-DF2 relaxation of a bulk crystal, in our DFT code (1 atoms): 9 s on 16 vCPUs (AMD EPYC).", "rev-vdW-DF2 single point, in our DFT code, 2 runs (29 to 49 atoms): 15 to 17 s each on one H200.", "vdW-DF-cx relaxation of a bulk crystal, in our DFT code (1 atoms): 8 s on 16 vCPUs (AMD EPYC).", "vdW-DF-cx single point, in our DFT code, 2 runs (29 to 49 atoms): 11 to 18 s each on one H200.", "rev-vdW-DF2 single point, in our DFT code (20 atoms): 109 s on 16 vCPUs (AMD EPYC).", "vdW-DF-cx single point, in our DFT code (20 atoms): 69 s on 16 vCPUs (AMD EPYC).", "r²SCAN transmission in our DFT code (89 atoms): 34 s on one H200.", "PBEsol transmission in our DFT code (89 atoms): 36 s on one H200.", "LAK transmission in our DFT code (89 atoms): 42 s on one H200."]}